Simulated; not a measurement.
{"formula": "Mn6Ni16P7", "space_group": "Fm-3m", "property": "vacancy", "of": {"defect": "P vacancy", "site": ["P", "24d", 0, 0.25, 0.25], "charge": 0}, "method": {"name": "r²SCAN supercell, relaxed in a fixed cell", "program": "dft", "known_error": "In 25 pure metals the vacancy's energy was 0.3 eV from the measured one on average and up to 1.1 eV off; no alloy or metallic compound was checked, and of magnetic compounds only two oxides, whose O vacancies were 0.3 and 0.9 eV too high."}, "notes": ["It is in an antiferromagnetic supercell of 116 atoms that repeats every 10.9 Å.", "In the compound the chemical potential of P is at most its element's, and wherever it is lower, the vacancy costs less by as much.", "An element's sites are numbered in the order in which the structure lists them.", "The remaining notes are on the crystal's structure and ground state.", "r²SCAN can give a metal moments that are too large, or that the real one lacks, and can choose the wrong order."], "caution": "The crystal's structure or ground state is in some doubt; see the notes after the results.", "structure": {"cell": {"a": 10.914}, "sites": [["Mn", "24e", 0.3084, 0, 0], ["Ni", "32f", 0.1169, 0.1169, 0.1169], ["Ni", "32f", 0.3353, 0.3353, 0.3353], ["P", "4a", 0, 0, 0], ["P", "24d", 0, 0.25, 0.25]], "relaxed_in": "r²SCAN", "starting_structure": "a measured one from the Crystallography Open Database"}, "values": {"formation_energy_with_its_atom_put_in_its_element_eV": 3.3, "the_same_with_no_atom_moved_eV": 3.48, "element_as": "black P (space group Cmce; measured enthalpies usually start from red P or else from white P, which lies higher)", "change_of_net_moment_muB": 0.0}, "ground_state": {"method": "r²SCAN", "program": "dft", "energy_above_hull_meV_per_atom": 0, "magnetic_order": "antiferromagnetic"}, "notes_on_the_results": {"notes": ["Of the sites that DFT relaxed, the cheapest is P2.", "Relaxing moves the nearest atoms: 8 Ni by 0.01 Å inwards on average.", "A learned potential (PET-OMat) gave DFT its first guesses, and found no other low minimum by pushing the atoms around this vacancy. Also relaxed: another P2, 0.10 eV higher (its largest move is Ni's 0.08 Å); P1, 0.14 eV higher (its largest move is Mn's 0.07 Å).", "The remaining notes are on the crystal's structure and ground state.", "In its magnetic order, a distortion strains the crystal by up to 0.3% and shifts atoms by up to 0.08 Å, which is averaged out in the structure that is given."]}, "run_times": {"this_property": ["Choice of a supercell: 1 s on 16 vCPUs (AMD EPYC).", "The learned potential PET-OMat, relaxations of a supercell with a vacancy (115 atoms, 3 defect positions): 1.7 min on 16 vCPUs (AMD EPYC).", "r²SCAN relaxation in a fixed cell, 4 runs (16 k-points, spin-polarised): from 89 s (115 atoms, 5 steps) to 3.6 min (116 atoms, 5 steps) on 16 vCPUs (AMD EPYC), summing to 11 min.", "r²SCAN single point, 7 runs (spin-polarised): from 35 s (58 atoms, 32 k-points) to 7.4 min (115 atoms, 147 k-points) on 16 vCPUs (AMD EPYC), summing to 18 min.", "r²SCAN single point (115 atoms, 147 k-points, spin-polarised): 13 min on 32 vCPUs (Intel Xeon).", "Together these used 15 vCPU-hours.", "Its runs, timed or not, include those on the perfect crystal, but not any shared ones behind its element's energy."]}}